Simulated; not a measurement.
{"formula": "RbCaI3", "space_group": "Cmcm", "property": "refractive index and optical absorption", "method": {"name": "r²SCAN with spin–orbit coupling, by independent particles, with the shift that would give HSE06's gap without the coupling, and without excitons, local fields or phonons", "program": "dft", "known_error": "In our tests it missed 15 measured gaps of compounds of Tl, Pb or Bi by 0.4 eV on average, mostly too low, and eight refractive indices were 4% too high."}, "notes": ["Each transition is smeared by 0.1 eV, which limits how well an onset is placed.", "The onsets rest on HSE06's gap, which is too narrow in such halides, and leave out excitons, which lower a real edge and so take back part of that error. In our tests on five, that gap lay from 1.5 eV under the measured edge of absorption to 0.3 above it.", "The remaining notes are on the crystal's structure and ground state.", "The gap of a halide in r²SCAN+rVV10 is typically 25 to 35% too narrow, by our tests.", "With spin–orbit coupling a gap in r²SCAN+rVV10 is usually too narrow, so it needn't be nearer the real one than the gap without."], "structure": {"cell": {"a": 4.579, "b": 15.204, "c": 11.758}, "sites": [["Rb", "4c", 0, 0.2519, 0.25], ["Ca", "4a", 0, 0, 0], ["I", "4c", 0, 0.9374, 0.25], ["I", "8f", 0, 0.3635, 0.5504]], "relaxed_in": "r²SCAN+rVV10", "starting_structure": "a calculated one from the Alexandria database"}, "values": {"refractive_index_at_long_wavelengths": 1.87, "electronic_permittivity": 3.5, "refractive_index_at_589_nm": 1.92, "refractive_index_at_589_nm_by_polarisation": {"along a": 1.92, "along b": 1.91, "along c": 1.92}, "birefringence_at_long_wavelengths": 0.009, "birefringence_at_589_nm": 0.011, "abbe_number": 25, "onset_of_direct_absorption_at_1_per_μm_eV": 4.74, "onset_above_band_gap_eV": 0.39, "onset_of_direct_absorption_at_10_per_μm_eV": 5.42, "direct_absorption_at_589_nm_per_μm": 0, "efficiency_of_an_ideal_solar_cell_0.5_μm_thick_by_direct_absorption_percent": 0.0}, "ground_state": {"method": "r²SCAN+rVV10", "program": "dft", "energy_above_hull_meV_per_atom": 0, "magnetic_order": "none"}, "notes_on_the_results": {"notes": ["Every transition is moved up by 0.62 eV, which without the coupling would make the least direct gap 4.75 eV, as in HSE06. The coupling narrows r²SCAN's least direct gap by 0.25 eV, to 3.88 eV, which the shift makes 4.50 eV. It narrows r²SCAN's band gap by 0.28 eV, and the same change turns the 4.63 eV in HSE06 into 4.35 eV.", "Some polarisation reaches 1 per μm at 4.61 eV, and at 5.18 eV all of them do, a spread of 0.58 eV. By axis, it is first reached at 4.61 eV along a, 5.08 eV along b and 5.18 eV along c.", "Up to 12 eV, the mean ε₂, smoothed by 0.1 eV, has a peak of 6.3 at 7.5 eV.", "Without the coupling, by the same functional and shift, absorption would reach 1 per μm at 5.01 eV, which is 0.38 eV above its band gap of 4.63 eV; the spread between polarisations would be 0.58 eV; the index at 589 nm would be 1.91; the Abbe number would be 26.2; a film's efficiency would be 0.0%."]}, "run_times": {"this_property": ["r²SCAN single point, 2 runs (10 atoms): 9 s (24 k-points) and 15 s (96 k-points) on 4 vCPUs (Intel Xeon).", "r²SCAN single point with band energies, 2 runs (10 atoms, 24 k-points): 10 s (bands at 8 k-points) and 21 s (bands at 49 k-points) on 4 vCPUs (Intel Xeon).", "HSE06 single point with band energies (10 atoms, 12 k-points, bands at 3 k-points): 15 s on 16 vCPUs (Intel Xeon).", "r²SCAN+SOC single point with band energies (10 atoms, 24 k-points, with a search for the band edges over many further k-points): 9 s on 16 vCPUs (AMD EPYC).", "r²SCAN+SOC single point with independent-particle optics (10 atoms, 48 k-points, 1,296-point k-mesh for the optics, 298 bands): 5.5 min on 16 vCPUs (AMD EPYC).", "r²SCAN single point with independent-particle optics (10 atoms, 48 k-points, 1,296-point k-mesh for the optics, 149 bands): 95 s on 16 vCPUs (Intel Xeon).", "r²SCAN single point with independent-particle optics (10 atoms, 48 k-points, 24-point k-mesh for the optics, 149 bands, k·p interpolation between the k-points): 1.9 min on 4 vCPUs (Intel Xeon).", "Together these used 2.2 vCPU-hours."]}}